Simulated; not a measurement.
{"formula": "LaMg6Zn6", "space_group": "Immm", "property": "orbital make-up of the electronic states", "method": {"name": "r²SCAN, with Löwdin's projections of the states", "program": "our DFT code", "known_error": "In our tests on 61 crystals, our DFT code and VASP agreed within 0.05 eV on a centre and 1 point on a share nine times in ten, but another choice of orbitals often changes a share by 10 to 60% of itself, and typically moves a centre by 0.1 eV, or by 0.3 for an early metal's d and 0.7 for a metal's p."}, "notes": ["Our DFT code projects the states on free atoms' orbitals, made orthogonal by Löwdin's method, and our own script averages over energy, so counts and shares are approximate.", "A shell's centre is the mean energy of the middle 80% of its filled states, over all its element's atoms, and its marks are the means around their 10% and 90% points. Its count includes its share of the bonds, so a formally empty shell has one too.", "In our tests against measurement (in arXiv:1505.05245 and arXiv:2007.11150), r²SCAN put the d states of Zn and Cd 1.6 to 3.2 eV too high.", "Energies are from the Fermi level, and states are counted down to −12 eV, or −17 for La 5d and Zn 3d. A shell may have gaps between its marks, so its centre is a mean and needn't be a level. Weight in a distant band can pull a mark far out, and the centre too.", "Densities of states are of both spins, and are converged to about 5%, except beside narrow peaks and in dips. Those at the Fermi level are averaged over about 0.1 eV, so beside a steep edge they take in its tail.", "The d shell of La is wide enough to take in part of the neighbours' states, so its weight in the filled states and at the Fermi level can be too high.", "The f shell of La is empty in the free atom, so its count is mixed in from other states, and its weight in the filled states and at the Fermi level depends much on the projection."], "caution": "Some of these results are doubtful; see the notes after them.", "values": {"filled_shells": {"La 5d": {"electrons_per_atom": 3.5, "centre_eV": -1.65, "lower_mark_eV": -5.0, "upper_mark_eV": -0.4}, "La 4f": {"electrons_per_atom": 0.1, "centre_eV": -1.21, "lower_mark_eV": -4.3, "upper_mark_eV": -0.2}, "Zn 3d": {"electrons_per_atom": 10.0, "centre_eV": -7.58, "lower_mark_eV": -7.9, "upper_mark_eV": -7.3}}, "states_at_the_fermi_level_per_eV_per_atom": 0.27, "mean_states_per_eV_per_atom_in_ranges_from_the_fermi_level": {"−1.5 to 0 eV": 0.4, "−0.3 to 0 eV": 0.29, "0 to 0.3 eV": 0.28, "0 to 1.5 eV": 0.36}, "shares_at_the_fermi_level_percent": {"La 5d": 22, "La 4f": 3, "Zn 3d": 1, "the rest": 75}, "states_at_the_fermi_level_per_eV_per_atom_of_its_element": {"La 5d": 0.76, "La 4f": 0.09, "Zn 3d": 0.005}}, "structure": {"cell": {"a": 5.383, "b": 9.468, "c": 9.595}, "sites": [["La", "2a", 0, 0, 0], ["Mg", "4g", 0, 0.3498, 0], ["Mg", "4h", 0, 0.2982, 0.5], ["Mg", "4i", 0, 0, 0.3469], ["Zn", "4j", 0.5, 0, 0.2223], ["Zn", "8k", 0.25, 0.25, 0.25]], "relaxed_in": "r²SCAN", "starting_structure": "a calculated one from the Alexandria database"}, "ground_state": {"method": "r²SCAN", "program": "our DFT code", "energy_above_hull_meV_per_atom": 0, "magnetic_order": "none"}, "notes_on_the_results": {"notes": ["Within 1.5 eV of the Fermi level the density of states, per eV and atom and averaged over about 0.1 eV, is highest (0.58) at the upper end of that range. Within 1.5 eV of the Fermi level it is lowest (0.27) at the Fermi level.", "The rest of the states lies in shells that aren't named, such as most elements' outer s, or in no orbital, as between the atoms. At the Fermi level it is so large that the named shells are a poor description. Most metals' empty p shells aren't projected on, so their neighbours' counts and shares take in part of that weight."]}, "run_times": {"this_property": ["Our DFT code, r²SCAN single point with density of states (13 atoms, 8×8×8 k-mesh, 14×14×14 k-mesh for the density of states): 50 s on 16 vCPUs (AMD EPYC)."]}}